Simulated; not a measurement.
{"formula": "AsTe", "space_group": "C2", "property": "electric field gradients and quadrupole couplings", "method": {"name": "r²SCAN+rVV10", "program": "dft", "known_error": "In our tests on 74 crystals, 83 quadrupole couplings of various elements lay typically 10% from the measured ones, and within 25% four times in five, though small ones can be far off."}, "notes": ["The gradients are for atoms at rest. Vzz is the tensor's principal value of largest size. A coupling is the size of eQVzz/h, for the isotope's tabulated quadrupole moment Q (Stone, IAEA, INDC(NDS)-0833, 2021).", "Spin–orbit coupling is left out, which can move the gradients at and beside Te. In our tests it moved some heavy elements' by next to nothing, and Bi's in Bi₂Se₃ by over half.", "The remaining notes are on the crystal's structure and ground state.", "Without spin–orbit coupling, a narrow gap in r²SCAN+rVV10 of a compound of Sb, Te, Hg or Tl can be too wide as well as too narrow."], "caution": "The crystal's structure or ground state is in some doubt; see the notes after the results.", "structure": {"cell": {"a": 7.685, "b": 5.753, "c": 5.791, "beta": 90.57}, "sites": [["As", "4c", 0.1308, 0, 0.3764], ["Te", "4c", 0.1741, 0.4404, 0.2533]], "relaxed_in": "r²SCAN+rVV10", "starting_structure": "a calculated one from the Alexandria database"}, "values": {"sites": {"As": {"Vzz_1e21_V_per_m2": -14.7, "asymmetry": 0.45, "Vzz_axis": "at 43° to its shortest bond (to As)", "isotope": "75As", "quadrupole_coupling_size_MHz": 111, "highest_NQR_line_MHz": 57.1}, "Te": {"Vzz_1e21_V_per_m2": -67.8, "asymmetry": 0.26}}}, "ground_state": {"method": "r²SCAN+rVV10", "program": "dft", "energy_above_hull_meV_per_atom": 98, "magnetic_order": "none"}, "notes_on_the_results": {"notes": ["By Löwdin's projections, As's p orbital along the axis of Vzz holds 1.20 electrons, and the two across it 0.96 each on average. These counts move charge from anions to cations, so they compare only between sites with like neighbours, and to about 0.03 electron. In our tests such counts followed large changes of a gradient, but not always those of about 10%.", "The remaining notes are on the crystal's structure and ground state.", "The crystal's relaxation began in space group P1 with 4 atoms in the primitive cell, and ended within 0.03 Å of the higher symmetry of space group C2.", "Another structure of this formula, one built by analogy with a form of SbTe, in space group P-3m1, lies 61 meV per atom below the crystal."]}, "run_times": {"this_property": ["r²SCAN+rVV10 single point with electric field gradients (4 atoms, 320 k-points): 25 s on 4 vCPUs (AMD EPYC).", "r²SCAN+rVV10 single point (4 atoms, 320 k-points): 38 s on 4 vCPUs (AMD EPYC).", "Together these used 4.2 vCPU-minutes."]}}